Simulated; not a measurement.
{"formula": "Rb2KAgO2", "space_group": "Pnnm", "property": "effective masses", "method": {"name": "r²SCAN+rVV10 without spin–orbit coupling or phonons, as the bare bands' conductivity masses, averaged over each edge's carriers at 300 K", "program": "The DFT code and BoltzTraP2 26.3.1", "known_error": "We have no test on bands as narrow as its holes', whose masses depend strongly on the functional, and whose real carriers often hop as small polarons, while in our tests the electrons' masses of 12 semiconductors were 8% off HSE06's."}, "notes": ["A carrier's mass is the harmonic mean over directions.", "The distance to the next band is the least at one k-point, among the states within 0.1 eV of the edge.", "Coordinates of k are in the reciprocal axes of the conventional cell.", "The remaining notes are on the crystal's structure and ground state.", "r²SCAN+rVV10 puts Cu's and Ag's filled d levels too high, so such a compound's gap is typically 0.8 to 1.5 eV too narrow, and can close."], "caution": "Some of these results are doubtful; see the notes after them.", "values": {"electron_mass_mₑ": 0.76, "electron_masses_by_direction_mₑ": {"along a": 0.71, "along b": 0.73, "along c": 0.84}, "electron_density_of_states_mass_mₑ": 0.73, "effective_density_of_conduction_states_at_300_K_per_cm3": 1.6e+19, "conduction_bottom_at": "Γ", "distance_to_the_next_conduction_band_eV": 0.46, "hole_mass_mₑ": 12, "hole_masses_by_direction_mₑ": {"along c": 10, "along b": 13, "along a": 15}, "hole_density_of_states_mass_mₑ": 16, "effective_density_of_valence_states_at_300_K_per_cm3": 1.7e+21, "valence_top_at": "zone-boundary point k = (0, 0.5, 0.5)", "distance_to_the_next_valence_band_eV": 0.0}, "structure": {"cell": {"a": 6.015, "b": 11.112, "c": 4.175}, "sites": [["Rb", "4g", 0.3617, 0.2518, 0], ["K", "2a", 0, 0, 0], ["Ag", "2c", 0, 0.5, 0], ["O", "4g", 0.2648, 0.6117, 0]], "relaxed_in": "r²SCAN+rVV10", "starting_structure": "a calculated one, made by putting other elements into a structure from the Materials Project or the Crystallography Open Database and relaxing it with the learned potential PET-OMat"}, "ground_state": {"method": "r²SCAN+rVV10", "program": "dft", "energy_above_hull_meV_per_atom": 35, "magnetic_order": "none"}, "notes_on_the_results": {"notes": ["Two bands meet at the valence top, to within 5 meV.", "HSE06 puts the valence top at zone-boundary point k = (0.5, 0.5, 0.5), so the holes' masses may differ from these."]}, "run_times": {"this_property": ["r²SCAN+rVV10 single point with band energies, 5 runs (12 atoms, 32 k-points): from 8 s (bands at 46 k-points) to 29 s (bands at 320 k-points) on 16 vCPUs (Intel Xeon), summing to 77 s.", "r²SCAN+rVV10 single point with band energies, 2 runs (12 atoms, 32 k-points): 9 s (bands at 1 k-point) and 18 s (bands at 9 k-points) on 4 vCPUs (Intel Xeon).", "BoltzTraP2, band interpolation and Boltzmann transport (12 atoms, 6 bands, 514 irreducible k-points): 19 s on 4 vCPUs (Intel Xeon).", "Together these used 24 vCPU-minutes."]}}